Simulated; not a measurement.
{"formula": "Ba6Cu11F34", "space_group": "P-1", "property": "band gap", "method": {"name": "HSE06, without phonons or spin–orbit coupling", "program": "dft", "known_error": "In our tests on 44 magnetic insulators of 3d metals, HSE06 missed the measured gap, mostly an edge of absorption, by 0.7 eV on average, and was usually too wide."}, "notes": ["Whether the gap is direct is judged in the zone of the magnetic cell, which is twice as large as the crystal's primitive cell and folds its bands.", "Excitations within a partly filled d shell can absorb light far below this gap.", "The remaining notes are on the crystal's structure and ground state.", "r²SCAN can choose the wrong magnetic order, or give one to a crystal that really has none."], "structure": {"cell": {"a": 7.446, "b": 9.98, "c": 10.258, "alpha": 83.59, "beta": 73.96, "gamma": 70.59}, "sites": [["Ba", "2i", 0.2108, 0.637, 0.8519], ["Ba", "2i", 0.3263, 0.3454, 0.5271], ["Ba", "2i", 0.3612, 0.0922, 0.2167], ["Cu", "1a", 0, 0, 0], ["Cu", "2i", 0.1006, 0.7453, 0.524], ["Cu", "2i", 0.1859, 0.4842, 0.2061], ["Cu", "2i", 0.1873, 0.0099, 0.6835], ["Cu", "2i", 0.2621, 0.2568, 0.8806], ["Cu", "2i", 0.3013, 0.7441, 0.226], ["F", "2i", 0.0563, 0.8747, 0.2033], ["F", "2i", 0.0616, 0.8738, 0.6668], ["F", "2i", 0.0663, 0.3486, 0.2953], ["F", "2i", 0.0739, 0.3935, 0.7971], ["F", "2i", 0.1054, 0.1371, 0.041], ["F", "2i", 0.1174, 0.5986, 0.4078], ["F", "2i", 0.15, 0.1495, 0.5031], ["F", "2i", 0.1912, 0.392, 0.017], ["F", "2i", 0.2461, 0.8946, 0.888], ["F", "2i", 0.2864, 0.8561, 0.3651], ["F", "2i", 0.3029, 0.6183, 0.0979], ["F", "2i", 0.3188, 0.1347, 0.7312], ["F", "2i", 0.3263, 0.6181, 0.5754], ["F", "2i", 0.4228, 0.3568, 0.2383], ["F", "2i", 0.4373, 0.887, 0.6068], ["F", "2i", 0.4596, 0.3839, 0.7431], ["F", "2i", 0.4937, 0.1415, 0.9327]], "relaxed_in": "r²SCAN", "starting_structure": "a measured one from the Crystallography Open Database"}, "values": {"band_gap_eV": 4.63, "gap_type": "direct", "least_direct_gap_eV": 4.63, "sizes_of_the_largest_moments_within_atomic_spheres_μB": {"Cu": 0.82}}, "ground_state": {"method": "r²SCAN", "program": "dft", "energy_above_hull_meV_per_atom": 0, "band_gap_eV": 1.33, "magnetic_order": "antiferromagnetic"}, "run_times": {"this_property": ["HSE06 single point with band energies (102 atoms, 4 k-points, bands at 1 k-point, spin-polarised): 3.7 min on 32 vCPUs (AMD EPYC)."]}}